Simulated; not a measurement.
{"step": "N• + H₂ → N–H + H", "site": "a dangling bond on N, backed by three Ga", "place": "0.8 Å into the GaN from interface 2, the N face, (000-1), of GaN under Si₃N₄", "stack": "Si₃N₄ on the polar faces of GaN", "series": ["the step X• + H₂ → X–H + H (X is the site's own atom), at the dangling bonds in a stack of Si₃N₄ on the polar faces of GaN", "X• + H₂ → X–H + H (X is the site's own atom), at the dangling bond that H164 leaves in a stack of Si₃N₄ on the polar faces of Al₀.₂₅Ga₀.₇₅N, and in stacks of the same bonding, by the channel's share of Al"], "model": "The clean cell has 292 atoms and is 11.5 × 11.5 Å in the plane. It repeats 12 Å of GaN and 11 Å of amorphous Si₃N₄, with no vacuum. In the plane the GaN has r²SCAN's lattice constant (a = 3.184 Å). The film is one small network of about 3.0 g/cm³, which stands in for the glass. 10% of its atoms are H, which its band edges and permittivity leave out. Interface 1 has 13 Ga–N bonds to the film. Interface 2 has seven N–Si bonds to the film, with three threefold N atoms left unbonded to it. Both faces' bonding was chosen by counting electrons, to fill every bond and to offset the crystal's polarisation. In r²SCAN the highest filled level, which lies mostly on N in the film, is 0.4 eV over the channel's valence edge. The cell has one twofold N atom, five fourfold N atoms and one fivefold Si atom. The cell is one of 48 networks that were annealed by switching bonds under a model of springs, with 21 H atoms on chosen sorts of site. The learned potential PET-MAD relaxed the lowest, and r²SCAN chose among eight for a low energy, a clean gap, a small field in the channel and a usual density. The cell was aged until 47 anneals and pushes with PET-MAD proposed nothing that r²SCAN put 0.01 eV lower. r²SCAN then relaxed its atoms and its period. A real interface has many local structures, and this is only one.", "method": "Plane-wave PAW DFT in our DFT code, with waves that fade out about a cutoff of 510 eV and end at 561, the one k-point (¼, ¼, ¼) and 0.01 eV of Gaussian smearing. A model of springs sketched routes for this step, with its possible partners and the sides from which they meet. A learned potential followed those, and proposed 2 routes. The meta-GGA r²SCAN took a single point at each one's top, and relaxed the ends of each, with all atoms free in a fixed lattice. It ran a climbing-image nudged elastic band of five inner images on 2 of them, and the one with about the lowest top is given, with a preference for the named bonds and for low ends. The screened hybrid HSE06 then relaxed that route's ends and band again. The values in the double range-separated hybrid HISS and the long-range corrected hybrid LC-ωPBE are single points on HSE06's structures. The values in r²SCAN+rVV10 and the GGA RPBE are single points on r²SCAN's structures. The periodic images of each stage's fitted dipole are removed by this study's own model of layered dielectrics. Every functional's start, top and end were solved with a search for lower electronic states. This is one step at one site of one model, and another mechanism can be lower. The energies have no vibrations, tunnelling or temperature.", "known_errors": "Against 10 measured activation energies of H₂'s reaction with dangling bonds and of the H's loss, with zero-point terms, HSE06 was 0.35 eV off on average (16% of their size). That missed our marks, but beat predicting no change between like cases. The others' mean misses were: HISS 0.36 eV (17%), r²SCAN 0.39 eV (18%). At the Si and Ge of a channel, its barriers counted from H₂ in the gas were on average 0.33 eV too low (21%), and its energies to free an H atom 0.48 eV too high (18%). Some of the measured barriers count from H₂ dissolved in the oxide, which could move that first error by 0.1 eV (6%) either way. Those are all in Si, SiGe, SiC or SiO₂, and no other material's, passivant's or step's energy was checked. In 162 cases drawn at random, a wider search from another seed found a top over 0.1 eV lower in r²SCAN for 11, by up to 1.05 eV (65% of its barrier). In 124 cases, VASP's r²SCAN barrier on the same structures differed by 0.01 eV on average (0.9%). A site alone was relaxed once from the clean stack's structure, with no search for lower forms. ", "notes": ["In HSE06 and r²SCAN the H that is given off ends bonded to N1, and not as a free atom.", "In r²SCAN another route's start, with the reactants placed otherwise, lies 0.23 eV under this one's, so the barrier from there is that much higher.", "In HSE06, HISS, LC-ωPBE, r²SCAN, r²SCAN+rVV10 and RPBE the end has an electron in the stack's own bands, or on atoms further from the site. Its energy then may depend on this thin cell, so no barrier or reaction energy uses it."], "conventions": "The reaction energy is the end's less the start's. Each is this route's own local minimum, with the reactants or the products side by side, and their lowest form can lie well under it. Atoms keep their numbers in the clean stack, but for added ones and the site's own H, which follow those, and z runs across the layers. Each near atom is given in one periodic image, so a bond may cross the cell's edge. An IAO charge is an atom's charge in our DFT code's intrinsic atomic orbitals.", "bonds_in_HSE06": {"broken": ["H293–H294"], "formed": ["N1–H294", "N6–H293"]}, "barrier_eV": {"HSE06": 0.24, "HISS": 0.33, "LC-ωPBE": 0.35, "r²SCAN": 0.23, "r²SCAN+rVV10": 0.23, "RPBE": 0.18}, "eV over the neutral dangling bond alone and H₂ in the gas": {"start": {"HSE06": 0.41, "HISS": 0.32, "LC-ωPBE": 0.35, "r²SCAN": 0.35, "r²SCAN+rVV10": 0.23, "RPBE": 0.77}, "top": {"HSE06": 0.64, "HISS": 0.65, "LC-ωPBE": 0.7, "r²SCAN": 0.57, "r²SCAN+rVV10": 0.46, "RPBE": 0.94}}, "eV over the neutral passivated site alone and a free H atom": {"start": {"HSE06": 0.77, "HISS": 0.7, "LC-ωPBE": 0.79, "r²SCAN": 0.51, "r²SCAN+rVV10": 0.44, "RPBE": 0.83}, "top": {"HSE06": 1.01, "HISS": 1.03, "LC-ωPBE": 1.14, "r²SCAN": 0.73, "r²SCAN+rVV10": 0.66, "RPBE": 1.01}}, "reaction_energy_between_the_separated_parts_eV": {"HSE06": -0.36, "HISS": -0.38, "LC-ωPBE": -0.44, "r²SCAN": -0.16, "r²SCAN+rVV10": -0.21, "RPBE": -0.06}, "agreement_of_the_functionals": {"spread_of_the_barrier": "0.17 eV, or 71% of HSE06's barrier"}, "paths": {"HSE06": {"distance_along_it_angstrom": [0.0, 1.02, 1.9, 2.9, 3.2, 4.48, 5.63], "uncorrected_energy_eV": [0.0, 0.07, 0.24, -0.67, -0.68, -0.89, -2.52], "lengths_angstrom": {"N1–H294": [2.17, 2.65, 3.11, 3.2, 3.03, 1.84, 1.02], "N6–H293": [2.68, 2.16, 1.55, 1.02, 1.02, 1.02, 1.02], "H293–H294": [0.75, 0.75, 0.79, 1.96, 2.12, 2.49, 3.28]}}, "r²SCAN": {"distance_along_it_angstrom": [0.0, 0.91, 1.81, 2.54, 3.43, 4.26, 5.05], "uncorrected_energy_eV": [0.0, 0.05, 0.23, -0.52, -0.75, -1.06, -2.47], "lengths_angstrom": {"N1–H294": [2.15, 2.56, 2.99, 2.96, 2.2, 1.37, 1.02], "N6–H293": [2.67, 2.2, 1.54, 1.02, 1.02, 1.03, 1.02], "H293–H294": [0.75, 0.75, 0.8, 1.71, 2.26, 2.66, 3.29]}}}, "hydrogen's_vibrations_in_r²SCAN": {"moving_atoms_with_all_others_held": ["H293", "H294"], "harmonic_modes_per_cm": {"start": [212, 379, 587, 673, 797, 4171], "top": ["509i", 339, 596, 728, 788, 3035], "end": [889, 926, 970, 982, 3270, 3305], "H₂ in the gas": [4437]}, "zero_point_energy_to_add_eV": {"barrier": {"H": -0.083, "D": -0.058}, "top_over_H₂_in_the_gas": {"H": 0.07, "D": 0.05}, "reverse_barrier": {"H": -0.301, "D": -0.213}, "reaction_energy": {"H": 0.218, "D": 0.155}}}, "rates": {"about": "Estimates as (kT/h) exp(−barrier/kT), with any zero-point term above, and with no entropy or tunnelling. They are for atoms that already lie as at that end, so the supply of a reactant isn't in them. A barrier under 0.15 eV has none, nor has a path with no top between its ends, or an end that is held or that lies over a dip. The isotope ratio is from the harmonic partition functions of the modes above. An error of 0.1 eV is a factor of 18 at 125 °C, and of 6 at 400 °C.", "forward at 125 °C": {"log10_per_second": {"HSE06": 10.9, "HISS": 9.8, "LC-ωPBE": 9.5}, "spread_in_decades": 1.4, "rate_over_that_with_D_for_every_moving_H": 2.6}, "forward at 400 °C": {"log10_per_second": {"HSE06": 12.0, "HISS": 11.3, "LC-ωPBE": 11.1}, "spread_in_decades": 0.9, "rate_over_that_with_D_for_every_moving_H": 2.0}}, "electrons_in_HSE06": {"gap of GaN, eV": 3.21, "start": {"iao_charges": {"H293": -0.03, "H294": 0.05, "N6": -0.59}, "hirshfeld_spins": {"N6": 0.75}, "localised orbitals over the valence edge of GaN": [{"eV": 2.01, "spin": "down", "filling": 0.0, "largest_shares": {"N6": 0.68}}]}, "top": {"iao_charges": {"H293": 0.08, "H294": 0.01, "N6": -0.66}, "hirshfeld_spins": {"N6": 0.59, "H294": 0.14}, "localised orbitals over the valence edge of GaN": [{"eV": 2.07, "spin": "down", "filling": 0.0, "largest_shares": {"N6": 0.48, "H294": 0.17, "H293": 0.08}}]}, "end": {"iao_charges": {"H293": 0.31, "H294": 0.3, "N6": -0.84}, "hirshfeld_spins": {"Si221": 0.03, "Ga25": 0.03, "N9": 0.02, "Ga30": 0.02}}}, "ends_in_HSE06": {"start": [{"atom": "H293", "bonds_angstrom": {"H294": 0.753}}, {"atom": "H294", "bonds_angstrom": {"H293": 0.753}}, {"atom": "N6", "bonds_angstrom": {"Ga24": 1.911, "Ga21": 1.916, "Ga22": 1.933}, "bond_angles_degrees": [113.3, 115.6, 121.0]}], "end": [{"atom": "H293", "bonds_angstrom": {"N6": 1.022}}, {"atom": "H294", "bonds_angstrom": {"N1": 1.019}}, {"atom": "N6", "bonds_angstrom": {"H293": 1.022, "Ga22": 1.934, "Ga24": 1.938, "Ga21": 1.957}, "bond_angles_degrees": [106.1, 107.6, 108.2, 110.6, 111.5, 112.6]}]}, "near_atoms_in_HSE06_angstrom": {"start": {"H294": [-0.3, 1.2, 0.18], "H293": [-0.34, 0.5, -0.09], "H176": [-1.02, -1.05, -1.44], "N6": [0.71, -0.61, 2.12], "N175": [-0.46, -1.9, -1.37], "N256": [2.02, 0.64, -1.26], "Si216": [0.58, 0.8, -2.34], "H162": [-2.42, 0.17, 0.84], "N171": [-1.16, 0.64, -2.41], "Ga22": [-0.63, 0.73, 2.5], "H172": [-1.53, 1.42, -1.85], "N15": [-2.39, 0.17, 1.86], "N1": [-0.2, 2.45, 1.95], "Si196": [2.92, 1.56, 0.05], "Ga21": [0.34, -2.47, 2.4], "N3": [-1.41, -2.84, 1.57], "N292": [0.56, 2.53, -2.39], "Ga24": [2.51, -0.13, 2.55], "N12": [2.86, 1.61, 1.81], "N249": [2.49, 3.14, -0.41], "Ga17": [1.5, 2.9, 2.5], "Si187": [-0.45, 3.81, -1.84], "N274": [0.09, 4.51, -0.35], "N37": [-0.63, 0.66, 4.46], "Ga16": [-1.49, 3.7, 2.42], "Si188": [1.85, 4.61, 0.15], "N36": [0.25, -2.39, 4.4], "N39": [2.49, -0.1, 4.48], "Ga51": [0.69, -0.61, 5.07]}, "top, those over 0.1 Å from the start": {"H294": [0.0, 0.0, 0.0], "H293": [0.35, -0.32, 0.63]}, "end, those over 0.1 Å from the start": {"H294": [-0.15, 2.52, 0.88], "H293": [0.79, -0.63, 0.84], "N6": [0.73, -0.61, 1.86], "Ga22": [-0.61, 0.64, 2.46]}}, "other_routes_in_r²SCAN": ["Its top lies 0.12 eV under the given one's."], "run_times": ["r²SCAN relaxation in our DFT code (292 atoms): 60 s on 16 vCPUs (AMD EPYC).", "r²SCAN single point with a search for lower states in our DFT code, 5 runs (291 to 293 atoms): 124 to 430 s each on 16 vCPUs (AMD EPYC, Intel Xeon).", "sketches of the reaction's routes from a model of springs: 5 s on 2 vCPUs (AMD EPYC).", "searches for saddles and their ends with a learned potential, and not DFT (293 atoms): 34 s on one shared H100.", "r²SCAN single point in our DFT code, 2 runs (293 atoms): 108 to 112 s each on 16 vCPUs (AMD EPYC).", "r²SCAN relaxation of a reaction's end in our DFT code, 5 runs (291 to 293 atoms): 166 to 399 s each on 16 vCPUs (AMD EPYC, Intel Xeon).", "r²SCAN elastic band in our DFT code, 2 runs (293 atoms): 1,241 to 1,668 s each on 32 vCPUs (AMD EPYC).", "HSE06 relaxation in our DFT code (292 atoms): 520 s on 16 vCPUs (AMD EPYC).", "HSE06 single point with a search for lower states in our DFT code (292 atoms): 599 s on 32 vCPUs (AMD EPYC).", "HSE06 relaxation of a reaction's end in our DFT code, 3 runs (291 to 293 atoms): 24 to 25 s each on one H200.", "HSE06 elastic band in our DFT code (293 atoms): 265 s on one H200.", "HSE06 single point with a search for lower states in our DFT code, 4 runs (291 to 293 atoms): 37 to 42 s each on one H200.", "HISS single point with a search for lower states in our DFT code, 4 runs (291 to 293 atoms): 53 to 61 s each on one H200.", "HISS single point with a search for lower states in our DFT code (292 atoms): 620 s on 32 vCPUs (AMD EPYC).", "RPBE single point with a search for lower states in our DFT code, 5 runs (291 to 293 atoms): 113 to 287 s each on 16 vCPUs (AMD EPYC, Intel Xeon).", "r²SCAN+rVV10 single point with a search for lower states in our DFT code, 5 runs (291 to 293 atoms): 159 to 468 s each on 16 vCPUs (AMD EPYC, Intel Xeon).", "LC-ωPBE single point with a search for lower states in our DFT code, 5 runs (291 to 293 atoms): 79 to 126 s each on one H200.", "r²SCAN displacements of hydrogen in our DFT code, 3 runs (293 atoms): 597 to 627 s each on 16 vCPUs (AMD EPYC)."]}